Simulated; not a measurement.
{"formula": "LiBiF4", "space_group": "I4_1/a", "property": "phonon spectrum", "method": {"name": "harmonic phonons by finite displacements in r²SCAN", "program": "The DFT code for the forces and phonopy 4.13 for the interpolation, with our own scripts for the force constants and sums", "known_error": "In our tests of r²SCAN on insulators without moments, the highest optical frequency at Γ, without any longitudinal shift, was typically 1.3% from the measured one (91 crystals) and the entropy at 298 K 1.2% (62), with nine in ten within about 6 and 4%, but one soft polar mode was 30% too low."}, "notes": ["The force constants are from frozen waves at 4 distinct wavevectors, on a superlattice that is at least 10 Å across.", "The LO–TO splitting is from Born charges and ε∞ found by perturbation theory with r²SCAN.", "The optical frequencies at Γ are without the shift of the longitudinal modes.", "The sums over the modes are given whether or not the crystal survives to each temperature, and leave out anharmonicity and thermal expansion.", "An instability between the calculated wavevectors could be missed, as could a weak one to a uniform strain.", "The Debye temperature is that of a Debye spectrum with the same mean frequency, and can lie far from the usual one, which rests on the sound waves.", "The dispersion's lines are in the reciprocal axes of the conventional cell, and run from Γ up to the wave that doubles the primitive cell. A point with * is interpolated, which is least sure for the lowest branches, and can make a real mode imaginary. At ζ = 0 the longitudinal modes have their shift for that direction.", "Wavevectors q are in the reciprocal axes of the conventional cell.", "The vibrations are calculated without spin–orbit coupling, which can shift them with such heavy atoms.", "The remaining notes are on the crystal's structure and ground state.", "Without spin–orbit coupling, the gap in r²SCAN of a compound of Pb, Bi or Po can be far wider than the real one, as it is in PbTe and Bi₂Te₃.", "With spin–orbit coupling a gap in r²SCAN is usually too narrow, so it needn't be nearer the real one than the gap without."], "caution": "The crystal's structure or ground state is in some doubt; see the notes after the results.", "values": {"has_imaginary_modes": false, "highest_frequency_cm-1": 551, "optical_frequencies_at_gamma_cm-1": [95, 95, 98, 98, 114, 123, 123, 123, 137, 184, 191, 194, 194, 202, 237, 237, 243, 254, 281, 281, 289, 311, 311, 327, 340, 364, 397, 400, 419, 434, 434, 448, 448], "highest_longitudinal_frequency_at_gamma_cm-1": 551, "frequencies_at_zone_boundary_cm-1": {"q = (1/2, 0, 1/2)": [46, 48, 68, 85, 92, 118, 118, 126, 128, 140, 145, 152, 175, 179, 192, 204, 209, 232, 241, 256, 267, 285, 288, 289, 307, 313, 323, 361, 365, 386, 388, 412, 437, 447, 469, 537], "q = (0, 0, 1)": [49, 49, 69, 69, 102, 102, 112, 112, 132, 132, 158, 158, 168, 168, 197, 197, 242, 242, 251, 251, 282, 282, 285, 285, 311, 311, 330, 330, 386, 386, 437, 437, 447, 447, 473, 473], "q = (1/2, 1/2, 0)": [50, 50, 74, 74, 102, 102, 114, 114, 133, 133, 149, 149, 176, 176, 185, 185, 225, 225, 240, 240, 266, 266, 307, 307, 316, 316, 359, 359, 365, 365, 401, 401, 447, 447, 476, 476]}, "dispersion_cm-1": {"(ζ, 0, 0)": {"ζ = 0": [0, 0, 0, 95, 95, 98, 108, 114, 123, 123, 123, 137, 184, 191, 194, 202, 237, 237, 243, 254, 272, 281, 289, 311, 311, 314, 327, 340, 364, 397, 400, 419, 434, 448, 448, 551], "ζ = 1/2*": [47, 52, 73, 76, 94, 98, 120, 127, 136, 143, 149, 158, 175, 183, 192, 199, 207, 241, 244, 249, 260, 283, 288, 292, 309, 315, 319, 347, 368, 387, 403, 406, 436, 448, 471, 535], "ζ = 1": [49, 49, 69, 69, 102, 102, 112, 112, 132, 132, 158, 158, 168, 168, 197, 197, 242, 242, 251, 251, 282, 282, 285, 285, 311, 311, 330, 330, 386, 386, 437, 437, 447, 447, 473, 473]}, "(ζ, ζ, 0)": {"ζ = 0": [0, 0, 0, 95, 95, 98, 108, 114, 123, 123, 123, 137, 184, 191, 194, 202, 237, 237, 243, 254, 272, 281, 289, 311, 311, 314, 327, 340, 364, 397, 400, 419, 434, 448, 448, 551], "ζ = 1/4*": [31, 38, 63, 84, 97, 109, 110, 118, 128, 130, 146, 150, 178, 183, 184, 194, 217, 226, 227, 263, 274, 276, 280, 292, 310, 319, 323, 361, 370, 386, 395, 421, 444, 445, 457, 534], "ζ = 1/2": [50, 50, 74, 74, 102, 102, 114, 114, 133, 133, 149, 149, 176, 176, 185, 185, 225, 225, 240, 240, 266, 266, 307, 307, 316, 316, 359, 359, 365, 365, 401, 401, 447, 447, 476, 476]}, "(0, 0, ζ)": {"ζ = 0": [0, 0, 0, 95, 95, 98, 98, 123, 123, 123, 137, 184, 191, 194, 194, 202, 237, 237, 237, 243, 254, 281, 281, 311, 311, 327, 328, 340, 397, 400, 419, 434, 434, 448, 448, 496], "ζ = 1/2*": [33, 33, 73, 77, 77, 104, 104, 122, 135, 135, 144, 175, 176, 176, 195, 198, 234, 239, 239, 250, 251, 287, 287, 310, 310, 322, 328, 336, 380, 395, 436, 436, 447, 447, 447, 490], "ζ = 1": [49, 49, 69, 69, 102, 102, 112, 112, 132, 132, 158, 158, 168, 168, 197, 197, 242, 242, 251, 251, 282, 282, 285, 285, 311, 311, 330, 330, 386, 386, 437, 437, 447, 447, 473, 473]}}, "density_of_states": {"bin_width_cm-1": 40, "percent_of_modes": [1, 9, 10, 13, 12, 8, 9, 12, 6, 8, 5, 7, 2, 1]}, "mean_frequency_cm-1": 245, "mean_frequency_by_element_cm-1": {"Li": 394, "Bi": 106, "F": 242}, "debye_temperature_of_the_mean_frequency_K": 470, "widest_gap_cm-1": 0, "zero_point_energy_meV_per_atom": 45.5, "vibrational_free_energy_meV_per_atom": {"50 K": 45, "100 K": 42, "200 K": 28, "298 K": 5, "600 K": -107, "1000 K": -314}, "vibrational_entropy_J_per_K_mol_atoms": {"50 K": 2.6, "100 K": 8.1, "200 K": 18.7, "298 K": 26.9, "600 K": 43.1, "1000 K": 55.5}, "isochoric_heat_capacity_J_per_K_mol_atoms": {"50 K": 4.9, "100 K": 11.4, "200 K": 18.9, "298 K": 21.8, "600 K": 24.1, "1000 K": 24.6}, "isochoric_specific_heat_at_298_K_J_per_g_K": 0.447, "mean_on_site_force_constant_N_per_m": {"Li": 67, "Bi": 208, "F": 78}, "rms_displacement_along_one_axis_at_298_K_Å": {"Li": 0.123, "Bi": 0.095, "F": 0.129}, "rms_displacement_along_one_axis_at_0_K_Å": {"Li": 0.084, "Bi": 0.033, "F": 0.068}, "rms_displacement_by_axis_at_298_K_Å": {"Li": {"c": 0.142, "perpendicular to c": 0.112}, "Bi": {"c": 0.099, "perpendicular to c": 0.093}, "F": {"c": 0.135, "perpendicular to c": 0.126}}}, "structure": {"origin_choice": 2, "cell": {"a": 5.264, "c": 11.239}, "sites": [["Li", "4a", 0, 0.25, 0.125], ["Bi", "4b", 0, 0.25, 0.625], ["F", "16f", 0.158, 0.0243, 0.795]], "relaxed_in": "r²SCAN", "starting_structure": "a measured one from the Crystallography Open Database"}, "ground_state": {"method": "r²SCAN", "program": "dft", "energy_above_hull_meV_per_atom": 0, "magnetic_order": "none"}, "notes_on_the_results": {"notes": ["The zone's boundary is listed only where a wave doubles the cell. The softest mode there has 78% of its kinetic energy on Bi and 20% on F.", "The spectrum has no gap wider than 6 cm⁻¹.", "The remaining notes are on the crystal's structure and ground state.", "Learned potentials relaxed some other structures of this formula and put them higher, and DFT didn't calculate them, so one may still be lower."]}, "run_times": {"this_property": ["r²SCAN single point, 43 runs: from 9 s (12 atoms, 72 k-points) to 35 s (24 atoms, 36 k-points) on 4 vCPUs, summing to 17 min.", "r²SCAN DFPT permittivity and Born charges with their ground state (12 atoms, 75 k-points, further k-points of its own for the field's response): 8 s on 16 vCPUs (AMD EPYC).", "phonopy, phonon spectrum and thermal properties from given force constants (12 atoms): 19 s on 4 vCPUs (Intel Xeon).", "phonopy, phonon density of states from given force constants (12 atoms): 10 s on 4 vCPUs (Intel Xeon).", "phonopy, phonon dispersion from given force constants (12 atoms): 1 s on 4 vCPUs (Intel Xeon).", "Together these used 71 vCPU-minutes."]}}